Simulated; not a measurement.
{"series": "C6H6* → cyclo[CCHCHCHCHCH]* + H* (C6H6 is benzene, C6H6) on Mo₃Si(110)", "what_changes": "the layer that covers the face", "about": "These values are gathered from the members' own records, and the series may have further members that aren't given here. A pair of members is compared in the methods that have both. The methods disagree on it if two put it in opposite orders, each by more than any stated margin, and it's otherwise too close to tell if one is within that margin. Signs are counted likewise. A percentage is null where the mean size is within the margin. Agreement between methods doesn't show that they're right.", "quantities": [{"quantity": "the top above the free molecule, in eV", "methods_and_checks": ["Plane-wave PAW DFT. rev-vdW-DF2 made the structures and vibrations, from starts that learned potentials proposed, and r²SCAN+rVV10, optB88-vdW and RPBE are single points on those structures. optB88-vdW is close kin to rev-vdW-DF2, so their agreement shows little. RPBE has no dispersion, so it binds large fragments too weakly, to the slab and to each other. A star marks what is adsorbed. Energies are electronic, with no zero-point energy unless they say so. PET-MAD ran with D3 dispersion. A covered cell keeps its whole layer, and no barrier to getting through that is counted. Against 15 barriers of small molecules on Ru, Rh, Ir and NiAl, derived from measurements (three are those of functionals that match molecular beams, one of them RPBE), the mean absolute error was 0.41 eV (46% of the mean size) in rev-vdW-DF2, 0.50 (55%) in r²SCAN+rVV10, 0.35 (39%) in optB88-vdW and 0.16 (18%) in RPBE. On average rev-vdW-DF2 put the 7 from the gas 0.56 eV (77%) too low, the 5 splittings on the surface 0.29 eV (31%) too low and the 3 recombinations 0.28 eV (22%) too high. In rev-vdW-DF2, 29 differences between them of over 0.2 eV (0.87 on average) were 58% off, and 86% had the right sign. So rev-vdW-DF2 missed our pass mark (0.2 eV and 25%, with differences under 50% off and 85% right in sign). RPBE met it. Trends between faces are barely tested. No measured case had a halogen, a precursor or a large ligand, or was on Mo or a silicide. That check is of clean faces. Among spectators only two values were checked, water's binding among O on Ru and CO's barrier to burning among O on Rh (with 0.44 of a layer, against the measured 0.5), and the mean absolute error was 0.18 eV (20% of the mean size) in rev-vdW-DF2, 0.33 (37%) in r²SCAN+rVV10, 0.18 (21%) in optB88-vdW and 0.27 (30%) in RPBE. These are too few for a pass."], "members": [{"member": "none", "rev-vdW-DF2": 0.49, "r²SCAN+rVV10": 0.53, "optB88-vdW": 0.48, "RPBE": 1.31}, {"member": "Si*, 24 in the cell, or 17.7 a nm²", "note": "Its own record lists doubts.", "rev-vdW-DF2": 0.46, "r²SCAN+rVV10": 0.33, "optB88-vdW": 0.45, "RPBE": 1.22}], "agreement": {"margin": 0.05, "all methods but RPBE": {"on_each_member's_sign": {"agree": 2, "disagree": 0}, "on_each_pair's_order": {"agree": 0, "disagree": 0, "too_close_to_tell": 1}}, "all methods": {"on_each_member's_sign": {"agree": 2, "disagree": 0}, "on_each_pair's_order": {"agree": 0, "disagree": 0, "too_close_to_tell": 1}}, "r²SCAN+rVV10 against rev-vdW-DF2": {"on_each_member's_sign": {"agree": 2, "disagree": 0}, "on_each_pair's_order": {"agree": 0, "disagree": 0, "too_close_to_tell": 1}, "mean_difference": -0.045, "mean_absolute_difference_as_percent_of_the_mean_size": 17.9, "mean_absolute_difference_in_changes_between_members_as_percent_of_their_mean_size": null}, "optB88-vdW against rev-vdW-DF2": {"on_each_member's_sign": {"agree": 2, "disagree": 0}, "on_each_pair's_order": {"agree": 0, "disagree": 0, "too_close_to_tell": 1}, "mean_difference": -0.01, "mean_absolute_difference_as_percent_of_the_mean_size": 2.1, "mean_absolute_difference_in_changes_between_members_as_percent_of_their_mean_size": null}, "RPBE against rev-vdW-DF2": {"on_each_member's_sign": {"agree": 2, "disagree": 0}, "on_each_pair's_order": {"agree": 0, "disagree": 0, "too_close_to_tell": 1}, "mean_difference": 0.79, "mean_absolute_difference_as_percent_of_the_mean_size": 166.3, "mean_absolute_difference_in_changes_between_members_as_percent_of_their_mean_size": null}}}]}